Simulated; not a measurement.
{"subject": "Diffusion of one Ru adatom on Pt(111) with a quarter monolayer of S", "series": ["Adatoms on Pt(111) with a quarter monolayer of S, in which the adatom changes", "Ru adatoms on Pt(111), with a quarter monolayer of an adsorbate, in which the adsorbate changes"], "substrate": "The cell has Pt₆₄S₄ and one adatom, in 11.10 × 11.10 Å at 60°, and is 23.9 Å high. It was cut from the fcc crystal (a = 3.926 Å in r²SCAN+rVV10), with close-packed rows along x, and its lowest 32 atoms are held. The added element's arrangement is a chosen model, p(2×2) and begun in the fcc hollows, and wasn't compared with others, such as mixed, clustered or misfitted ones. The clean slab was relaxed in each semilocal method, also from one random shake, which found nothing lower by over 0.02 eV. No other reconstruction was tried, whatever the real face does.", "method": {"r²SCAN+rVV10": "Plane-wave PAW in the DFT code, with a cutoff of 570 eV (the middle of a smooth one), 3 × 3 k-points centred on Γ, Gaussian smearing of 0.15 eV extrapolated to zero, and a dipole correction. Spin is collinear, with a free moment. Each site and saddle is converged to 0.03 eV/Å on DFT's own forces, and each saddle's DFT curvature along its path is negative or nearly zero, unless a doubt says otherwise. Forces had an SCF tolerance of 1e-6 eV an atom, which is looser than the default. Each energy had the default, and the program's search for lower electronic states.", "PBEsol": "Converged in the same way at its own lattice constant (-0.2%), with a cutoff of 420 eV. r²SCAN+rVV10's points didn't give its barriers, so it had a search of its own, from those paths.", "RPBE": "Converged in the same way at its own lattice constant (+1.7%), with a cutoff of 420 eV. r²SCAN+rVV10's points didn't give its barriers, so it had a search of its own, from those paths.", "search": "The learned potential PET-MAD-S v1.6.0 and then PET-OMat-S v1.0.0, corrected to this case's 37 r²SCAN+rVV10 points, proposed the structures. From 11 unlike places it found 4 sites and traced 9 paths between sites. Exchange with the surface's atoms isn't covered. Every energy here is DFT's, but which sites a saddle joins, and the stability of each point in other directions, rest on that corrected potential.", "left_out": "The energies have no zero-point or thermal part, and no spin–orbit coupling. The cell is neutral, and the surface has no defects but those named."}, "known_errors": ["No measurement on a strained, capped, alloyed or partly covered metal was compared. Against 87 measured barriers on flat faces, mostly of metals, r²SCAN+rVV10's median error is 26% (0.08 eV), more often too high than too low, which misses our mark of 20%. Between cases that share an adatom or a substrate and differ by over 0.1 eV, it has the right order in 169 of 186 pairs, with a mean error of 47% of the mean difference. The measurements have errors too, and those of different laboratories sometimes differ severalfold. On the 67 that all three have, the median errors are 25% in r²SCAN+rVV10, 26% in PBEsol and 19% in RPBE.", "Against 26 measured adsorption energies of metal atoms, nearly all on metals, r²SCAN+rVV10's median error is 26% (0.53 eV; always guessing the measured median gives 15%), and it binds too strongly in 21. That misses our mark of 10%.", "A harder search from other starts, begun on another potential, was made for 24 random cases of this sort. It changed none of 31 barriers by over 0.03 eV, and 2 more had a value in only one of the searches. Rearranged structures are only met by chance, and it met one over 0.1 eV below the usual search's lowest in 1 of those cases. In one its lowest site was 1.6 eV (20%) higher.", "In 15 random cases on flat metals, two more layers with a finer k-mesh and more vacuum changed barriers by a mean of 0.01 eV (2% of their mean size) and at most 0.03 eV, and adsorption energies by a mean of 0.04 eV (1% or less of their mean size) and at most 0.14 eV. In 1 case the larger cell gave no barrier. In one more the two cells' lowest sites were unlike structures, 2.8 eV apart.", "In 11 random cases on flat metals, a wider cell changed barriers by a mean of 0.01 eV (3% of their mean size) and at most 0.07 eV, and adsorption energies by a mean of 0.04 eV (1% of their mean size) and at most 0.11 eV. In one more the two cells' lowest sites were unlike structures, 1.1 eV apart."], "meanings": "An adsorption energy is from the clean slab and the free atom, and is negative where the atom binds. A barrier for hopping is the highest saddle on the lowest route that was found from the adatom's lowest site to a copy of it, less that site's energy. A structure counts as rearranged, and not as a site, if an atom of the slab has left its place, or if the adatom lies over 2 Å below where it would touch the slab from above (by covalent radii). The capping S isn't counted in that height, so a site may lie between the caps or under them. At a site the S may have moved to the next hollow, but not off the slab.", "doubts": ["Some of these results are doubtful; see the notes after them."], "energies_eV": {"barrier for hopping, in the easiest direction": {"PBEsol": 0.739, "RPBE": 0.451}, "adsorption energy": {"r²SCAN+rVV10": -4.246, "PBEsol": -5.287, "RPBE": -3.686}}, "not_found": ["r²SCAN+rVV10 has no barrier for hopping in the easiest direction, as it didn't converge on a saddle at the top of the path."], "agreement_between_methods": ["The barrier for hopping spans 0.288 eV among these 2 methods, or 48% of their mean size.", "The adsorption energy spans 1.601 eV among these 3 methods, or 36% of their mean size.", "They agree on the sign of each energy that more than one of them gives."], "rates_per_second": {"about": "At 25, 100, 250 and 400 °C, for crossing one copy of that saddle from the site that its barrier counts from, by transition-state theory with no tunnelling or recrossing. The prefactors haven't been checked against measurements, and an error of 0.1 eV in a barrier changes a rate 49-fold at 25 °C and 5.6-fold at 400 °C.", "hopping, in the easiest direction": {"prefactor": "6.2e12, 7.8e12, 1.1e13, 1.4e13 (assumed to be kT/h, so these rates may be tenfold off or more)", "PBEsol": "2.0e0, 8.1e2, 8.3e5, 4.1e7", "RPBE": "1.5e5, 6.3e6, 4.9e8, 5.9e9", "fastest_over_slowest": "7.4e4, 7.8e3, 5.9e2, 1.4e2"}}, "sites_and_saddles_in_r²SCAN+rVV10": {"lowest site": {"nearest_neighbours_A": "2 S at 2.24, 1 Pt at 2.40, 1 S at 2.49", "height_over_the_clean_slab's_outermost_atom_A": 0.34, "most_displaced_atom_of_the_slab": "S, by 1.34 Å, with its neighbours 1 Ru at 2.24, 1 Pt at 2.29, 1 Pt at 2.33 Å", "adatom's_Bader_charge_e": 0.58, "adatom's_Hirshfeld_moment_muB": 0.0, "change_in_the_work_function_eV": -0.08, "atoms_around_the_adatom_A": "Ru 0.00 0.00 0.00; S 0.39 2.21 0.04; S 2.11 -0.77 0.04; Pt 0.48 0.28 -2.33; S -2.15 -1.24 -0.22; Pt -0.86 -2.19 -1.85; Pt -2.33 0.35 -1.85; Pt 1.90 -2.17 -1.76; Pt -0.93 2.73 -1.76; Pt 3.22 0.24 -1.75; Pt 1.81 2.67 -1.75"}}, "in_the_other_searches": {"PBEsol": {"lowest site": {"nearest_neighbours_A": "2 S at 2.24, 1 Pt at 2.40, 1 S at 2.44", "size_of_the_adatom's_moment_muB": 0.0}, "saddle of the easiest hop": {"nearest_neighbours_A": "1 S at 2.09, 1 Pt at 2.46, 1 Pt at 2.57, 1 Pt at 2.66", "size_of_the_adatom's_moment_muB": 0.78}}, "RPBE": {"lowest site": {"nearest_neighbours_A": "2 S at 2.26, 1 Pt at 2.43, 1 S at 2.51", "size_of_the_adatom's_moment_muB": 0.0}, "saddle of the easiest hop": {"nearest_neighbours_A": "1 S at 2.14, 1 Pt at 2.51, 1 Pt at 2.67, 1 Pt at 2.70", "size_of_the_adatom's_moment_muB": 1.54}}}, "clean_surface": {"work_function_eV": {"r²SCAN+rVV10": 5.18, "PBEsol": 5.07, "RPBE": 4.98}}, "free_atom": {"moment_muB": {"r²SCAN+rVV10": 4.0, "PBEsol": 4.0, "RPBE": 4.0}}, "notes_on_the_results": {"doubts": ["For the clean slab, the program warned in r²SCAN+rVV10 that it couldn't rule out a lower magnetic state.", "For the lowest site, the program warned in r²SCAN+rVV10 that it couldn't confirm the electronic state as the lowest."]}, "run_times": ["r²SCAN+rVV10 relaxation of a bulk metal in the DFT code (1 atoms): 10 s on 8 vCPUs (AMD EPYC).", "r²SCAN+rVV10 relaxation of a clean slab (68 atoms): 1,325 s on 16 vCPUs (AMD EPYC).", "search for sites and paths on the learned potential PET-MAD-S v1.6.0 (69 atoms): 270 s on 8 vCPUs (AMD EPYC).", "r²SCAN+rVV10 single points that steer the search in the DFT code, 9 runs (69 atoms): 19 to 35 s each on one H100.", "search for sites and paths on the learned potential PET-OMat-S v1.0.0, corrected to the DFT points so far, 12 runs (69 atoms): 144 to 533 s each on 8 vCPUs (AMD EPYC, Intel Xeon).", "r²SCAN+rVV10 points that settle a minimum, and its search for lower states, in the DFT code (69 atoms): 107 s on one H100.", "r²SCAN+rVV10 points that settle a saddle, and its search for lower states, in the DFT code, 3 runs (69 atoms): 68 to 212 s each on one H100.", "r²SCAN+rVV10 single point of a clean slab, with the search for lower states, in the DFT code (68 atoms): 2,494 s on 16 vCPUs (AMD EPYC 9755).", "r²SCAN+rVV10 states of a free atom in the DFT code (1 atoms): 60 s on 8 vCPUs (AMD EPYC).", "PBEsol relaxation of a bulk metal in the DFT code (1 atoms): 7 s on 8 vCPUs (AMD EPYC).", "PBEsol relaxation of a clean slab, 2 runs (68 atoms): 37 to 394 s each on 16 vCPUs (AMD EPYC 9755, Intel Xeon).", "PBEsol single point of a clean slab, with the search for lower states, in the DFT code (68 atoms): 410 s on 16 vCPUs (Intel Xeon 6975P-C).", "PBEsol states of a free atom in the DFT code (1 atoms): 14 s on 8 vCPUs (AMD EPYC).", "PBEsol points that settle a minimum, and its search for lower states, in the DFT code, 2 runs (69 atoms): 47 to 54 s each on one H100.", "PBEsol single points that steer the search in the DFT code, 6 runs (69 atoms): 13 to 22 s each on one H100.", "PBEsol points that settle a saddle, and its search for lower states, in the DFT code, 3 runs (69 atoms): 39 to 62 s each on one H100.", "RPBE relaxation of a bulk metal in the DFT code (1 atoms): 8 s on 8 vCPUs (AMD EPYC).", "RPBE relaxation of a clean slab, 2 runs (68 atoms): 51 to 275 s each on 16 vCPUs (AMD EPYC, AMD EPYC 9755).", "RPBE single point of a clean slab, with the search for lower states, in the DFT code (68 atoms): 532 s on 16 vCPUs (AMD EPYC 9755).", "RPBE states of a free atom in the DFT code (1 atoms): 16 s on 8 vCPUs (AMD EPYC).", "RPBE points that settle a minimum, and its search for lower states, in the DFT code, 2 runs (69 atoms): 45 to 55 s each on one H100.", "RPBE single points that steer the search in the DFT code, 5 runs (69 atoms): 13 to 18 s each on one H100.", "RPBE points that settle a saddle, and its search for lower states, in the DFT code, 4 runs (69 atoms): 43 to 78 s each on one H100."]}